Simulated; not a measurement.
{"series": "Permittivity and gap: a (hkl) superlattice of perovskite SrTiO₃ and SrZrO₃, with 1 and 1 planes of cations in turn, stress-free", "what_changes": "the layers' plane", "about": "These values are gathered from the members' own records, and the series may have further members that aren't given here. A pair of members is compared in the methods that have both. The methods disagree on it if two put it in opposite orders, each by more than any stated margin, and it's otherwise too close to tell if one is within that margin. Signs are counted likewise. A percentage is null where the mean size is within the margin. Agreement between methods doesn't show that they're right.", "quantities": [{"quantity": "1000 over the static permittivity normal to the layers", "methods_and_checks": ["DFT in VASP at 0 K, in small ordered cells, from structures that the learned potential PET-MAD proposed. Each functional has its own relaxations. A ferroelectric cell's permittivity is that of one frozen domain. So a dopant or strain that makes it more polar can lower it here, and yet raise it at room temperature, by bringing the Curie point nearer. No such permittivity has a check against measurements. Of the checks against measurements that bear on such cells, r²SCAN+rVV10 passed 2 and missed 2, as the members' records say. None was of a superlattice. Undoped SrTiO₃ is slightly ferroelectric here in r²SCAN+rVV10 and PBEsol, but not in the LDA, so a change that undoes this can raise its permittivity. The real crystal isn't polar even when cold, because of its ions' quantum motion, which is left out here."], "members": [{"member": "(001)", "note": "By formal charges, its ions' shifts give a polarisation in µC/cm² of 14.4 in r²SCAN+rVV10, 16.8 in PBEsol and 13.7 in the LDA. Its own record lists a doubt.", "r²SCAN+rVV10": 19.8, "PBEsol": 17.4, "LDA": 18.6}, {"member": "(110)", "note": "By formal charges, its ions' shifts give a polarisation in µC/cm² of 15.7 in r²SCAN+rVV10, 16.2 in PBEsol and 15 in the LDA. Its own record lists a doubt.", "r²SCAN+rVV10": 17.2, "PBEsol": 15.5, "LDA": 18.1}, {"member": "(111)", "r²SCAN+rVV10": 16.0, "PBEsol": 14.0, "LDA": 17.4}], "agreement": {"margin": 0.4, "all methods": {"on_each_member's_sign": {"agree": 3, "disagree": 0}, "on_each_pair's_order": {"agree": 3, "disagree": 0}}, "PBEsol against r²SCAN+rVV10": {"on_each_member's_sign": {"agree": 3, "disagree": 0}, "on_each_pair's_order": {"agree": 3, "disagree": 0}, "mean_difference": -2.03, "mean_absolute_difference_as_percent_of_the_mean_size": 11.5, "mean_absolute_difference_in_changes_between_members_as_percent_of_their_mean_size": 18.4}, "LDA against r²SCAN+rVV10": {"on_each_member's_sign": {"agree": 3, "disagree": 0}, "on_each_pair's_order": {"agree": 3, "disagree": 0}, "mean_difference": 0.367, "mean_absolute_difference_as_percent_of_the_mean_size": 6.6, "mean_absolute_difference_in_changes_between_members_as_percent_of_their_mean_size": 68.4}}}, {"quantity": "1000 over the mean static permittivity", "methods_and_checks": ["DFT in VASP at 0 K, in small ordered cells, from structures that the learned potential PET-MAD proposed. Each functional has its own relaxations. A ferroelectric cell's permittivity is that of one frozen domain. So a dopant or strain that makes it more polar can lower it here, and yet raise it at room temperature, by bringing the Curie point nearer. No such permittivity has a check against measurements. Of the checks against measurements that bear on such cells, r²SCAN+rVV10 passed 2 and missed 2, as the members' records say. None was of a superlattice. Undoped SrTiO₃ is slightly ferroelectric here in r²SCAN+rVV10 and PBEsol, but not in the LDA, so a change that undoes this can raise its permittivity. The real crystal isn't polar even when cold, because of its ions' quantum motion, which is left out here."], "members": [{"member": "(001)", "note": "By formal charges, its ions' shifts give a polarisation in µC/cm² of 14.4 in r²SCAN+rVV10, 16.8 in PBEsol and 13.7 in the LDA. Its own record lists a doubt.", "r²SCAN+rVV10": 20.6, "PBEsol": 20.1, "LDA": 17.2}, {"member": "(110)", "note": "By formal charges, its ions' shifts give a polarisation in µC/cm² of 15.7 in r²SCAN+rVV10, 16.2 in PBEsol and 15 in the LDA. Its own record lists a doubt.", "r²SCAN+rVV10": 23.3, "PBEsol": 21.4, "LDA": 24.1}, {"member": "(111)", "r²SCAN+rVV10": 14.9, "PBEsol": 12.9, "LDA": 16.1}], "agreement": {"margin": 0.4, "all methods": {"on_each_member's_sign": {"agree": 3, "disagree": 0}, "on_each_pair's_order": {"agree": 3, "disagree": 0}}, "PBEsol against r²SCAN+rVV10": {"on_each_member's_sign": {"agree": 3, "disagree": 0}, "on_each_pair's_order": {"agree": 3, "disagree": 0}, "mean_difference": -1.47, "mean_absolute_difference_as_percent_of_the_mean_size": 7.5, "mean_absolute_difference_in_changes_between_members_as_percent_of_their_mean_size": 17.9}, "LDA against r²SCAN+rVV10": {"on_each_member's_sign": {"agree": 3, "disagree": 0}, "on_each_pair's_order": {"agree": 3, "disagree": 0}, "mean_difference": -0.467, "mean_absolute_difference_as_percent_of_the_mean_size": 9.2, "mean_absolute_difference_in_changes_between_members_as_percent_of_their_mean_size": 54.8}}}, {"quantity": "the permittivity between fields of ±1 MV/cm normal to the layers", "methods_and_checks": ["DFT in VASP at 0 K, in small ordered cells, from structures that the learned potential PET-MAD proposed. Each functional has its own relaxations. Of the checks against measurements that bear on such cells, r²SCAN+rVV10 passed none and missed 1, as the members' records say. None was of a superlattice."], "members": [{"member": "(001)", "note": "Its own record lists a doubt.", "r²SCAN+rVV10": 50.2, "PBEsol": 57.8, "LDA": 53.6}, {"member": "(110)", "note": "Its own record lists a doubt.", "r²SCAN+rVV10": 58.2, "PBEsol": 64.6, "LDA": 55.8}, {"member": "(111)", "r²SCAN+rVV10": 62.0, "PBEsol": 70.0, "LDA": 56.8}], "agreement": {"margin": 1.7, "all methods": {"on_each_member's_sign": {"agree": 3, "disagree": 0}, "on_each_pair's_order": {"agree": 2, "disagree": 0, "too_close_to_tell": 1}}, "PBEsol against r²SCAN+rVV10": {"on_each_member's_sign": {"agree": 3, "disagree": 0}, "on_each_pair's_order": {"agree": 3, "disagree": 0}, "mean_difference": 7.33, "mean_absolute_difference_as_percent_of_the_mean_size": 12.9, "mean_absolute_difference_in_changes_between_members_as_percent_of_their_mean_size": 13.6}, "LDA against r²SCAN+rVV10": {"on_each_member's_sign": {"agree": 3, "disagree": 0}, "on_each_pair's_order": {"agree": 2, "disagree": 0, "too_close_to_tell": 1}, "mean_difference": -1.4, "mean_absolute_difference_as_percent_of_the_mean_size": 6.5, "mean_absolute_difference_in_changes_between_members_as_percent_of_their_mean_size": 72.9}}}, {"quantity": "the gap, in eV", "methods_and_checks": ["DFT in VASP at 0 K, in small ordered cells, from structures that the learned potential PET-MAD proposed. Each functional has its own relaxations, but for the hybrids and any G₀W₀, which are on the r²SCAN+rVV10 structures. Of the checks against measurements that bear on such cells, HSE06 passed 1 and missed none, as the members' records say. None was of a superlattice."], "members": [{"member": "(001)", "note": "Its own record lists a doubt.", "r²SCAN+rVV10": 2.97, "PBEsol": 2.65, "LDA": 2.44, "HSE06": 4.12, "dielectric-dependent hybrid": 4.34}, {"member": "(110)", "note": "Its own record lists a doubt.", "r²SCAN+rVV10": 3.24, "PBEsol": 2.8, "LDA": 2.85, "HSE06": 4.4, "dielectric-dependent hybrid": 4.65}, {"member": "(111)", "r²SCAN+rVV10": 3.16, "PBEsol": 2.73, "LDA": 2.76, "HSE06": 4.3, "dielectric-dependent hybrid": 4.45}], "agreement": {"margin": 0.02, "all methods": {"on_each_member's_sign": {"agree": 3, "disagree": 0}, "on_each_pair's_order": {"agree": 3, "disagree": 0}}, "PBEsol against r²SCAN+rVV10": {"on_each_member's_sign": {"agree": 3, "disagree": 0}, "on_each_pair's_order": {"agree": 3, "disagree": 0}, "mean_difference": -0.397, "mean_absolute_difference_as_percent_of_the_mean_size": 12.7, "mean_absolute_difference_in_changes_between_members_as_percent_of_their_mean_size": 44.4}, "LDA against r²SCAN+rVV10": {"on_each_member's_sign": {"agree": 3, "disagree": 0}, "on_each_pair's_order": {"agree": 3, "disagree": 0}, "mean_difference": -0.44, "mean_absolute_difference_as_percent_of_the_mean_size": 14.1, "mean_absolute_difference_in_changes_between_members_as_percent_of_their_mean_size": 51.9}, "HSE06 against r²SCAN+rVV10": {"on_each_member's_sign": {"agree": 3, "disagree": 0}, "on_each_pair's_order": {"agree": 3, "disagree": 0}, "mean_difference": 1.15, "mean_absolute_difference_as_percent_of_the_mean_size": 36.8, "mean_absolute_difference_in_changes_between_members_as_percent_of_their_mean_size": 7.4}, "dielectric-dependent hybrid against r²SCAN+rVV10": {"on_each_member's_sign": {"agree": 3, "disagree": 0}, "on_each_pair's_order": {"agree": 3, "disagree": 0}, "mean_difference": 1.36, "mean_absolute_difference_as_percent_of_the_mean_size": 43.4, "mean_absolute_difference_in_changes_between_members_as_percent_of_their_mean_size": 44.4}}}]}